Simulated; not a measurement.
{"material": "amorphous SiO₂/largely crystalline HfO₂ with an oxide layer of 75% Pb and 25% Sc", "family": "dipole layers between amorphous silica and largely crystalline hafnia", "design": {"dopant": "Sc", "codopant": "Pb", "share": 75}, "added_cations_1e14_per_cm2": {"Pb": 5.44, "Sc": 1.81}, "method": "Learned potentials made this structure. NEP89 quenched the two films, and PET-MAD relaxed them, and then, with every mass set to 25 u, melted the middle of the stack at 5000 K, held it at 3200 K for 4.5 ps, cooled it to 1400 K in 9 ps and then to 100 K, and relaxed it. r²SCAN at 500 eV (PAW, Γ point, dipole correction) then relaxed it for up to 12 steps, towards 0.12 eV/Å. Atoms tagged 0 stayed where the potentials put them, and those tagged 2 moved as one body. The undoped stacks' and crystalline oxides' values were calculated beforehand in the DFT code, with the same PAW files. A threshold shift is the vacuum step of a blank, which is the same stack with a layer of HfO₂, less this stack's.", "check_against_measurements": "This method missed its check: for six elements, differences between mean shifts were 0.32 V off, where 0.25 was allowed and predicting no change gives 0.44. That supports a large change's direction, and not its size. The other quantities are unchecked. No measured shift was compared for Pb. Measured with Sc alone, in other stacks: −0.05 V for a whole film of its oxide, with fixed charge taken out (Adachi et al., ECS Transactions 11(4), 157, 2007).", "limits": "There is no silicon channel, gate metal or fixed charge, and the layer was put at the interface by hand. The potentials have no explicit long-range electrostatics. PET-MAD's energies favour large dipoles more than r²SCAN's do, so it probably exaggerates differences between layers. The slab's free faces can set its gap. The melt's height is fixed by an assumed volume for each oxide, which the added thickness mostly repeats.", "note": "This is one small glass. Its step scatters from glass to glass by 0.6 to 1.2 V, depending on the layer, so only the mean of many is a prediction. A state's shares are as the DFT code divides it among the atoms, and another division would give other shares.", "zero_of_the_shifts": "The blank only adds HfO₂ to HfO₂, which should shift nothing, yet its vacuum step lies 0.26 ± 0.05 V from that of the stack with no layer, for an unknown cause. So the zero of these shifts is unsure by about that much, and those from the blank were mostly more negative than the measured ones.", "threshold_shift_of_all_cells_V": {"mean": -0.781, "standard_error": 0.069, "cells": 127, "mean_from_the_stack_with_no_layer": -0.507}, "r2SCAN": {"vacuum_step_hafnia_less_silica_eV": -0.186, "slab_gap_eV": 3.218, "highest_filled_state_shares": {"Si": 0.0, "O": 0.95, "Hf": 0.05, "Pb": 0.0, "Sc": 0.0}, "lowest_empty_state_shares": {"Si": 0.01, "O": 0.38, "Hf": 0.02, "Pb": 0.57, "Sc": 0.01}, "threshold_shift_V": -1.206, "largest_force_left_eV_per_angstrom": 0.119, "dopants": {"Pb": {"effective_coordination_number": 3.13, "oxygen_bond_angstrom": 2.346, "share_of_its_oxygens_on_Si": 0.2, "share_of_its_oxygens_on_Hf": 0.8}, "Sc": {"effective_coordination_number": 5.04, "oxygen_bond_angstrom": 2.076, "share_of_its_oxygens_on_Si": 0.18, "share_of_its_oxygens_on_Hf": 0.82}}, "Si_O_Si_bridges": 46, "oxygens_on_one_Si": 4, "O_O_bonds": 0}, "structure_from_the_learned_potentials": {"cell_angstrom": [10.5, 10.5, 29.0], "elements": "Si O O O O O O O O O Si Si O Si O O O O O Si O O Si Si Si O O Si O O O O O Si Si Si Si O O O Si O Si O O Si O Si O O O O O O O Si Si O O Si O Si Si O O Si O O O O O Si Hf Hf O Hf Hf O O O Hf O Hf O O O O O O O O O O O Hf Hf O O O O O O O O O O O Hf O O O Hf O Hf Hf O Hf O O Hf O Hf Hf O O Hf O O Hf O O Hf Hf O Hf O O O Hf O Hf O O Hf O O O O O O Pb O Pb Pb Pb Sc Sc O Pb Pb O", "tags": "01001000000011111010000110011010001111010101011010101011001001100001111011121212221222222221112211222112122112121211121212221112211121211112122111111111111111111", "positions_angstrom": [[1.001, 0.464, 6.059], [0.771, 9.282, 9.792], [0.733, 9.462, 5.432], [10.414, 1.648, 5.718], [2.765, 8.93, 11.6], [9.079, 9.995, 8.396], [3.467, 5.588, 7.271], [7.79, 6.24, 5.071], [2.524, 7.428, 5.446], [0.857, 7.606, 7.384], [3.625, 1.691, 6.523], [9.263, 5.832, 5.654], [9.308, 1.934, 12.122], [4.204, 9.692, 11.649], [6.92, 1.264, 12.576], [7.371, 3.904, 12.032], [5.363, 8.512, 11.894], [1.061, 4.887, 7.621], [0.641, 10.474, 12.102], [0.24, 6.236, 8.014], [2.949, 3.075, 7.009], [9.174, 3.035, 7.751], [0.988, 7.881, 5.782], [6.977, 4.977, 10.826], [4.274, 3.555, 10.289], [4.939, 6.402, 5.123], [7.831, 2.153, 5.693], [0.217, 1.462, 11.497], [0.099, 6.341, 9.623], [4.55, 7.909, 7.203], [4.881, 2.161, 9.753], [6.599, 3.22, 7.751], [0.977, 0.293, 7.665], [2.572, 4.368, 7.884], [7.775, 2.299, 11.686], [0.064, 10.448, 8.924], [0.296, 6.174, 11.245], [7.44, 8.946, 10.26], [10.41, 6.859, 5.061], [4.51, 10.15, 10.117], [3.802, 6.824, 6.238], [7.77, 2.336, 10.028], [9.294, 2.764, 6.127], [7.926, 4.814, 9.515], [5.089, 1.95, 5.855], [6.349, 7.845, 10.798], [3.041, 4.073, 9.378], [7.906, 3.385, 8.728], [1.274, 2.592, 11.927], [3.947, 0.714, 7.756], [4.214, 0.293, 12.793], [9.305, 6.053, 7.278], [0.045, 1.26, 9.899], [6.349, 5.993, 7.233], [8.844, 8.264, 15.856], [2.134, 3.956, 12.276], [7.565, 9.588, 8.727], [6.233, 4.165, 5.296], [0.504, 7.712, 11.849], [6.339, 5.727, 5.626], [6.504, 0.295, 8.501], [4.982, 0.718, 9.009], [1.184, 9.092, 11.346], [2.498, 0.951, 5.611], [7.126, 8.416, 7.708], [6.422, 2.822, 6.164], [9.533, 4.225, 5.401], [7.01, 6.489, 11.479], [5.574, 7.264, 9.51], [5.474, 4.632, 10.358], [3.638, 3.514, 11.766], [5.906, 7.376, 7.938], [10.247, 9.66, 16.292], [8.539, 2.906, 19.783], [2.267, 4.278, 13.833], [8.815, 7.032, 23.51], [3.225, 9.179, 16.584], [1.812, 8.286, 21.926], [2.218, 10.189, 18.206], [1.815, 0.312, 22.12], [3.564, 9.699, 22.409], [5.314, 8.287, 21.928], [7.018, 9.027, 16.638], [0.068, 5.882, 23.934], [3.564, 3.076, 23.881], [8.815, 5.56, 22.124], [0.064, 8.322, 23.882], [5.313, 3.036, 21.924], [7.06, 3.074, 23.88], [7.064, 8.325, 23.885], [3.566, 0.636, 23.934], [3.656, 4.507, 20.272], [3.984, 0.174, 15.536], [8.395, 10.283, 17.596], [3.565, 4.447, 22.409], [0.064, 9.697, 22.412], [6.365, 7.234, 17.254], [0.142, 1.175, 16.941], [0.065, 3.074, 23.879], [7.064, 0.635, 23.939], [1.815, 3.037, 21.924], [7.034, 9.662, 20.246], [7.92, 3.569, 15.21], [3.565, 5.885, 23.937], [5.398, 9.759, 17.774], [8.814, 8.287, 21.928], [5.316, 0.311, 22.12], [8.59, 1.922, 16.314], [3.365, 7.701, 18.11], [5.313, 5.561, 22.121], [5.248, 4.2, 17.721], [7.064, 9.697, 22.414], [9.789, 1.259, 19.58], [1.816, 7.032, 23.508], [5.27, 3.341, 19.631], [7.052, 4.367, 20.24], [5.914, 3.51, 15.901], [8.814, 0.31, 22.125], [3.665, 9.514, 20.293], [5.315, 1.782, 23.508], [9.242, 0.482, 14.947], [8.814, 1.783, 23.509], [5.314, 7.032, 23.51], [7.063, 5.886, 23.934], [5.359, 5.317, 15.226], [1.075, 1.318, 18.651], [8.41, 7.696, 19.096], [0.065, 0.635, 23.935], [1.816, 1.784, 23.508], [10.317, 4.205, 20.282], [0.317, 9.536, 20.324], [1.98, 8.484, 19.513], [7.063, 4.448, 22.409], [6.742, 1.823, 19.628], [0.066, 4.448, 22.409], [4.145, 1.743, 19.346], [3.83, 7.504, 15.56], [4.68, 2.605, 14.684], [8.986, 9.586, 19.47], [1.817, 5.562, 22.118], [1.688, 4.616, 19.771], [3.56, 8.326, 23.88], [8.814, 3.036, 21.926], [5.263, 0.132, 19.536], [1.506, 9.237, 15.576], [1.654, 5.278, 11.45], [6.661, 1.529, 16.14], [9.624, 5.466, 12.051], [1.679, 3.172, 18.442], [8.68, 3.18, 17.845], [6.378, 7.139, 19.845], [0.103, 8.666, 18.054], [3.881, 6.164, 13.759], [9.784, 6.562, 17.843], [8.327, 9.812, 13.333], [5.536, 0.746, 14.353], [4.682, 6.355, 16.971], [1.299, 6.496, 19.3], [2.601, 1.638, 14.492], [8.346, 5.469, 13.877], [6.573, 9.536, 14.771]]}, "structure_after_r2SCAN": {"cell_angstrom": [10.5, 10.5, 29.0], "elements": "Si O O O O O O O O O Si Si O Si O O O O O Si O O Si Si Si O O Si O O O O O Si Si Si Si O O O Si O Si O O Si O Si O O O O O O O Si Si O O Si O Si Si O O Si O O O O O Si Hf Hf O Hf Hf O O O Hf O Hf O O O O O O O O O O O Hf Hf O O O O O O O O O O O Hf O O O Hf O Hf Hf O Hf O O Hf O Hf Hf O O Hf O O Hf O O Hf Hf O Hf O O O Hf O Hf O O Hf O O O O O O Pb O Pb Pb Pb Sc Sc O Pb Pb O", "tags": "01001000000011111010000110011010001111010101011010101011001001100001111011121212221222222221112211222112122112121211121212221112211121211112122111111111111111111", "positions_angstrom": [[1.001, 0.464, 6.059], [0.77, 9.275, 9.773], [0.733, 9.462, 5.432], [10.414, 1.648, 5.718], [2.78, 8.905, 11.552], [9.079, 9.995, 8.396], [3.467, 5.588, 7.271], [7.79, 6.24, 5.071], [2.524, 7.428, 5.446], [0.857, 7.606, 7.384], [3.625, 1.691, 6.523], [9.263, 5.832, 5.654], [9.354, 1.993, 12.079], [4.213, 9.664, 11.59], [6.993, 1.169, 12.432], [7.362, 3.854, 11.992], [5.359, 8.488, 11.863], [1.061, 4.887, 7.621], [0.689, 10.486, 12.063], [0.24, 6.236, 8.014], [2.949, 3.075, 7.009], [9.174, 3.035, 7.751], [0.988, 7.881, 5.782], [6.991, 4.953, 10.833], [4.288, 3.553, 10.279], [4.939, 6.402, 5.123], [7.831, 2.153, 5.693], [0.252, 1.481, 11.487], [0.103, 6.361, 9.613], [4.55, 7.909, 7.203], [4.878, 2.148, 9.754], [6.599, 3.22, 7.751], [0.977, 0.293, 7.665], [2.572, 4.368, 7.884], [7.814, 2.284, 11.633], [0.064, 10.453, 8.926], [0.29, 6.19, 11.235], [7.44, 8.925, 10.243], [10.41, 6.859, 5.061], [4.51, 10.103, 10.057], [3.802, 6.824, 6.238], [7.804, 2.309, 9.978], [9.294, 2.764, 6.127], [7.93, 4.812, 9.508], [5.089, 1.95, 5.855], [6.356, 7.82, 10.783], [3.05, 4.07, 9.371], [7.906, 3.385, 8.728], [1.313, 2.6, 11.924], [3.947, 0.714, 7.756], [4.264, 0.299, 12.692], [9.305, 6.053, 7.278], [0.074, 1.268, 9.886], [6.349, 5.993, 7.233], [9.163, 8.152, 15.256], [2.152, 3.976, 12.276], [7.565, 9.588, 8.727], [6.233, 4.165, 5.296], [0.512, 7.726, 11.838], [6.339, 5.727, 5.626], [6.504, 0.295, 8.501], [4.986, 0.714, 9.002], [1.204, 9.093, 11.321], [2.498, 0.951, 5.611], [7.126, 8.416, 7.708], [6.422, 2.822, 6.164], [9.533, 4.225, 5.401], [7.002, 6.473, 11.472], [5.571, 7.247, 9.501], [5.484, 4.631, 10.339], [3.648, 3.514, 11.751], [5.906, 7.376, 7.938], [10.591, 9.496, 15.832], [8.99, 2.628, 19.38], [2.356, 4.338, 13.812], [9.263, 6.711, 23.092], [3.538, 9.028, 16.196], [2.26, 7.965, 21.507], [2.59, 9.981, 17.856], [2.263, -0.009, 21.702], [4.012, 9.377, 21.991], [5.762, 7.965, 21.509], [7.376, 8.832, 16.302], [0.515, 5.561, 23.515], [4.012, 2.754, 23.462], [9.262, 5.239, 21.706], [0.512, 8.001, 23.464], [5.761, 2.715, 21.506], [7.508, 2.753, 23.461], [7.512, 8.004, 23.467], [4.014, 0.314, 23.516], [4.088, 4.217, 19.865], [4.248, 0.155, 15.382], [8.802, 10.031, 17.187], [4.013, 4.126, 21.991], [0.512, 9.376, 21.994], [6.782, 7.014, 16.888], [0.552, 0.988, 16.477], [0.513, 2.753, 23.46], [7.511, 0.314, 23.52], [2.263, 2.716, 21.506], [7.49, 9.372, 19.818], [8.27, 3.533, 14.906], [4.013, 5.564, 23.518], [5.803, 9.554, 17.4], [9.262, 7.966, 21.509], [5.764, -0.01, 21.702], [8.966, 1.844, 15.86], [3.733, 7.496, 17.691], [5.761, 5.24, 21.702], [5.63, 4.074, 17.373], [7.512, 9.376, 21.996], [10.237, 0.964, 19.15], [2.264, 6.711, 23.089], [5.708, 3.088, 19.231], [7.506, 4.095, 19.819], [6.256, 3.418, 15.564], [9.261, -0.011, 21.706], [4.106, 9.24, 19.881], [5.763, 1.461, 23.089], [9.539, 0.351, 14.554], [9.262, 1.462, 23.091], [5.762, 6.711, 23.092], [7.511, 5.564, 23.516], [5.762, 5.23, 14.834], [1.48, 1.138, 18.181], [8.904, 7.407, 18.654], [0.513, 0.314, 23.516], [2.264, 1.463, 23.089], [10.783, 3.896, 19.864], [0.727, 9.198, 19.914], [2.42, 8.262, 19.147], [7.511, 4.127, 21.991], [7.199, 1.562, 19.218], [0.513, 4.127, 21.99], [4.602, 1.491, 18.934], [4.265, 7.419, 15.17], [4.937, 2.534, 14.454], [9.424, 9.325, 19.042], [2.265, 5.241, 21.699], [2.134, 4.365, 19.349], [4.008, 8.004, 23.461], [9.262, 2.715, 21.507], [5.712, -0.114, 19.178], [1.868, 9.098, 15.122], [1.633, 5.275, 11.435], [7.03, 1.463, 15.789], [9.584, 5.523, 12.014], [2.147, 2.977, 17.97], [9.195, 2.972, 17.468], [6.912, 6.794, 19.431], [0.504, 8.457, 17.552], [4.178, 6.045, 13.425], [10.335, 6.31, 17.421], [8.514, 9.567, 13.096], [5.775, 0.67, 14.145], [5.044, 6.231, 16.607], [1.712, 6.251, 18.885], [2.843, 1.591, 14.337], [8.455, 5.655, 13.942], [6.77, 9.412, 14.514]]}, "run_times": ["melt and quench of 2 cells with the learned potential PET-MAD, 64 runs (161 atoms): 2,574 to 8,389 s each on 4 vCPUs (AMD EPYC, Intel Xeon).", "r²SCAN relaxation, 128 runs (161 atoms): 114 to 1,259 s each on 16 vCPUs (AMD EPYC, Intel Xeon).", "HSE06 single point, 4 runs (161 atoms): 429 to 962 s each on 16 vCPUs (AMD EPYC, Intel Xeon)."]}